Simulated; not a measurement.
{"formula": "Ba2SeF2", "space_group": "I4/mmm", "property": "Bader charges", "method": {"name": "r²SCAN+rVV10, with Bader's analysis of the density", "program": "our DFT code", "known_error": "In our tests on over 100 crystals, our DFT code's and VASP's mean charges of an element differed by 0.01 e in the median, and by about 0.3 e at most, in perchlorates, where our DFT code's match a calculation with all the electrons."}, "notes": ["A Bader charge is not an oxidation state: in a salt it's usually smaller, and in an alloy it also counts how the atoms share the space.", "Our own script averages the atoms' charges, and gives any maximum of the density on a bond between two like atoms of a non-metal or metalloid to those atoms.", "The remaining notes are on the crystal's structure and ground state.", "The gap in r²SCAN+rVV10 is typically 20 to 30% too narrow, by our tests."], "structure": {"cell": {"a": 4.185, "c": 13.693}, "sites": [["Ba", "4e", 0, 0, 0.3646], ["Se", "2a", 0, 0, 0], ["F", "4d", 0, 0.5, 0.25]], "relaxed_in": "r²SCAN+rVV10", "starting_structure": "a calculated one from the Alexandria database"}, "values": {"mean_charges_e": {"Ba": 1.57, "Se": -1.44, "F": -0.85}, "mean_basin_volumes_Å3": {"Ba": 24.9, "Se": 40.5, "F": 14.8}}, "ground_state": {"method": "r²SCAN+rVV10", "program": "our DFT code", "energy_above_hull_meV_per_atom": 15, "magnetic_order": "none"}, "run_times": {"this_property": ["Our DFT code, r²SCAN+rVV10 single point with Bader charges (5 atoms, 400 k-points): 10 s on 4 vCPUs (AMD EPYC)."]}}